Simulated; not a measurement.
{"formula": "ZrPdPtZn", "space_group": "I-4m2", "property": "orbital make-up of the electronic states", "method": {"name": "r²SCAN, with Löwdin's projections of the states", "program": "our DFT code", "known_error": "In our tests on 61 crystals, our DFT code and VASP agreed within 0.05 eV on a centre and 1 point on a share nine times in ten, but another choice of orbitals often changes a share by 10 to 60% of itself, and typically moves a centre by 0.1 eV, or by 0.3 for an early metal's d and 0.7 for a metal's p."}, "notes": ["Our DFT code projects the states on free atoms' orbitals, made orthogonal by Löwdin's method, and our own script averages over energy, so counts and shares are approximate.", "A shell's centre is the mean energy of the middle 80% of its filled states, over all its element's atoms, and its marks are the means around their 10% and 90% points. Its count includes its share of the bonds, so a formally empty shell has one too.", "In our tests against measurement (in arXiv:1505.05245 and arXiv:2007.11150), r²SCAN put the d states of Zn and Cd 1.6 to 3.2 eV too high.", "Energies are from the Fermi level, and states are counted down to −12 eV, or −17 for Zr 4d and Zn 3d. A shell may have gaps between its marks, so its centre is a mean and needn't be a level. Weight in a distant band can pull a mark far out, and the centre too.", "Densities of states are of both spins, and are converged to about 5%, except beside narrow peaks and in dips. Those at the Fermi level are averaged over about 0.1 eV, so beside a steep edge they take in its tail.", "The rest of the states lies in shells that aren't named, such as most elements' outer s, or in no orbital, as between the atoms. Most metals' empty p shells aren't projected on, so their neighbours' counts and shares take in part of that weight.", "These states are calculated without spin–orbit coupling, which would split Pt 5d."], "values": {"filled_shells": {"Zr 4d": {"electrons_per_atom": 3.2, "centre_eV": -3.16, "lower_mark_eV": -6.3, "upper_mark_eV": -0.6}, "Pd 4d": {"electrons_per_atom": 9.3, "centre_eV": -3.89, "lower_mark_eV": -5.5, "upper_mark_eV": -2.5}, "Pt 5d": {"electrons_per_atom": 9.0, "centre_eV": -4.04, "lower_mark_eV": -5.6, "upper_mark_eV": -2.5}, "Zn 3d": {"electrons_per_atom": 10.0, "centre_eV": -7.71, "lower_mark_eV": -7.9, "upper_mark_eV": -7.2}}, "states_at_the_fermi_level_per_eV_per_atom": 0.28, "mean_states_per_eV_per_atom_in_ranges_from_the_fermi_level": {"−1.5 to 0 eV": 0.35, "−0.3 to 0 eV": 0.3, "0 to 0.3 eV": 0.45, "0 to 1.5 eV": 0.55}, "shares_at_the_fermi_level_percent": {"Zr 4d": 33, "Pd 4d": 21, "Pt 5d": 12, "the rest": 34}, "states_at_the_fermi_level_per_eV_per_atom_of_its_element": {"Zr 4d": 0.37, "Pd 4d": 0.24, "Pt 5d": 0.14, "Zn 3d": 0.005}}, "structure": {"cell": {"a": 4.1, "c": 7.671}, "sites": [["Zr", "2a", 0, 0, 0], ["Pd", "2c", 0, 0.5, 0.25], ["Pt", "2d", 0, 0.5, 0.75], ["Zn", "2b", 0, 0, 0.5]], "relaxed_in": "r²SCAN", "starting_structure": "a calculated one from the Alexandria database"}, "ground_state": {"method": "r²SCAN", "program": "our DFT code", "energy_above_hull_meV_per_atom": 68, "magnetic_order": "none"}, "notes_on_the_results": {"notes": ["Within 1.5 eV of the Fermi level the density of states, per eV and atom and averaged over about 0.1 eV, is highest (1.20) at +0.40 eV. It stays above half of that from +0.23 to +0.58 eV. Within 1.5 eV of the Fermi level it is lowest (0.27) at +0.05 eV."]}, "run_times": {"this_property": ["Our DFT code, r²SCAN single point with density of states (4 atoms, 10×10×10 k-mesh, 18×18×18 k-mesh for the density of states): 45 s on 4 vCPUs (AMD EPYC)."]}}